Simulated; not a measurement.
{"formula": "CsSeCN", "space_group": "Pnma", "property": "point defect", "of": {"defect": "N vacancy"}, "method": {"name": "r²SCAN+rVV10 supercell at one k-point, searched from several starting structures in PBEsol, corrected for its size, and set against HSE06's band edges", "program": "VASP 6.6.1, with our DFT code for the band edges and the permittivity, and pydefect 0.10.1 for the correction", "known_error": "Seven anion vacancies' levels were 0.6 eV from measured ones on average; formation energies were 0.5 eV off for Schottky and Frenkel pairs, nearly all in halides, and a like calculation of neutral oxygen vacancies was 0.8 eV off."}, "notes": ["Charges from +3 to −3 were calculated, in a supercell of 48 atoms whose images lie 10.3 Å apart. There, at one mean-value k-point, away from Γ, VASP relaxed twelve defect structures with PBEsol, and then, with r²SCAN+rVV10, the best at each charge that the defect held. A relaxation stops, often at its first step in the second functional, once it is predicted to gain under 4 meV more in the first or 8 meV in the second, and that gain is counted. One that runs out of steps may have up to 50 meV left. The size correction (after Kumagai and Oba) uses a static permittivity of 4.5 to 5.8 by axis.", "Each charge's spin was chosen at a k-point that splits degenerate levels, and in PBEsol unless another came close there, so a higher one may be the true one.", "The remaining notes are on the crystal's structure and ground state.", "The gap in r²SCAN+rVV10 is typically 20 to 30% too narrow, by our tests."], "caution": "Some of these results are doubtful; see the notes after them.", "structure": {"cell": {"a": 8.086, "b": 6.3, "c": 8.483}, "sites": [["Cs", "4c", 0.1803, 0.25, 0.1147], ["C", "4c", 0.1828, 0.25, 0.5564], ["N", "4c", 0.2968, 0.25, 0.4703], ["Se", "4c", 0.0156, 0.25, 0.6939]], "relaxed_in": "r²SCAN+rVV10", "starting_structure": "a calculated one from the Open Quantum Materials Database"}, "values": {"stable_charges": null, "transition_levels": null, "formation_energy_with_fermi_level_at_valence_band_top_eV": null, "formation_energy_with_fermi_level_in_mid_gap_eV": null}, "ground_state": {"method": "r²SCAN+rVV10", "program": "our DFT code", "energy_above_hull_meV_per_atom": 125, "magnetic_order": "none"}, "notes_on_the_results": {"notes": ["The band edges are HSE06's, by our DFT code, 4.9 eV apart. Aligned by the mean electrostatic potential, HSE06's valence-band top lies 0.34 eV below r²SCAN+rVV10's, and its conduction-band bottom 0.37 eV above r²SCAN+rVV10's, whose gap is 4.22 eV with the supercell's settings. Unless it is said below, a deep level stays put while those edges move, so its depth changes by that edge's shift.", "The defect's levels aren't settled, since at a charge of −2 and −3 the whole cell rearranged. Started from the same rearrangement, the perfect supercell gains nothing that matters in PBEsol, so the rearrangement is the defect's own, and reaches too far for this cell.", "The study goes on without counting those runs of the defect, so none of the numbers below is settled. That leaves no calculated state at a charge of −2 and −3, though one there may be stable. It may lie far lower, so any formation energy below may be far too high, and any charge beyond those that were calculated is a guess. As the Fermi level rises through the gap, the defect's charge goes from +1 to 0, then −1. (+1/0) lies 1.60 eV above the valence-band top and 3.33 eV below the conduction-band bottom. (0/−1) lies 3.21 eV above the valence-band top and 1.72 eV below the conduction-band bottom.", "At a charge of +1, its nearest C (at first 1.18 Å away) moves about 0.4 Å outwards. At a charge of 0, with one unpaired electron and 80% of the atoms' spin on one C, its nearest C (at first 1.18 Å away) moves about 0.65 Å inwards. At a charge of −1, with two unpaired electrons and 77% of the atoms' spin on one C, its nearest C (at first 1.18 Å away) moves about 0.65 Å inwards.", "Formation energy, not settled: 3.63 eV with the Fermi level in mid-gap (2.03 eV at the valence-band top and 1.90 eV at the conduction-band bottom), with a chemical potential, counted from the element at 0 K, of 0.00 eV for N. By these energies the crystal can't form from N₂ at 1000 K and 1 bar (−1.03 eV for N), so, of the growths that its competing phases allow, the one that needs the least of that gas is taken, whether or not it is the best. These energies put the crystal 113 meV per atom above its competing phases of other formulas, so it is taken as level with them, which narrows the chemical potentials' range or fixes them.", "At a charge of −1 the defect can capture a hole from the valence-band top, which frees 3.21 eV. Its luminescence isn't settled, since its levels aren't, so these numbers are only for information. The atoms then move, by 6.4 amu^½ Å in mass-weighted distance, and give 0.66 eV to phonons, so the emission peaks at 2.55 eV. Of that relaxation, 0.25 eV is the correction for the cell's size, mostly for the ions' polarisation beyond it. The motion and its forces are only those within the cell. By the forces that set off that motion, the phonons' mean energy is 61 meV, and so the Huang–Rhys factor is 11. That makes the band 0.47 eV wide at half its height in the cold, and 0.52 eV at 300 K. The two states' parabolas cross 2.5 eV up, which is the classical barrier to capture without light. Any error in HSE06's gap passes into these energies.", "At a charge of −2 and −3 at least one starting structure didn't settle, or rearranged the whole cell, and is left out.", "These further numbers aren't settled. States at a charge of −2 and −3 aren't counted, since the whole cell rearranged. If they are counted, then by r²SCAN+rVV10's own states, at +1, 0, −1, −2 and −3, (−1/−2) lies 1.71 eV below the conduction-band bottom, and the uncounted state at a charge of −3 misses being stable by 0.89 eV."]}, "run_times": {"this_property": ["Our DFT code, r²SCAN single point, 2 runs (16 atoms): 10 s (24 k-points) and 20 s (96 k-points) on 4 vCPUs (AMD EPYC).", "Our DFT code, r²SCAN single point with band energies (16 atoms, 24 k-points, bands at 58 k-points): 13 s on 16 vCPUs (AMD EPYC).", "Our DFT code, r²SCAN single point with band energies, 3 runs (16 atoms, 24 k-points): from 13 s (bands at 17 k-points) to 22 s (bands at 28 k-points) on 4 vCPUs (AMD EPYC), summing to 49 s.", "Our DFT code, HSE06 single point with band energies (16 atoms, 3×3×3 k-mesh, bands at 2 k-points): 1.8 min on 16 vCPUs (AMD EPYC).", "Our DFT code, r²SCAN single point with band energies (16 atoms, 54 k-points, bands at 4 k-points): 22 s on 4 vCPUs (AMD EPYC).", "Our DFT code, r²SCAN DFPT Γ-point phonons, permittivity and Born charges with their ground state (16 atoms, 24 k-points, further k-points of its own for the field's response): 46 s on 16 vCPUs (AMD EPYC).", "pydefect, finite-size charge corrections, 14 runs: 2 to 4 s each on 4 vCPUs, summing to 34 s.", "Its runs, timed or not, include those on the perfect crystal, and any on an element, but not those behind its hull of competing phases."]}}